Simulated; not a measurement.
{"step": "CH3CH(CH3)OH* → CH3CH(CH2)OH* + H*", "covered_by": "CH2CHCHCH2*, 2 in the cell, or 1.8 a nm²", "face": "Mo(110)", "about": "Part of a network of reactions for the thermal atomic layer deposition of Mo on itself. The slab was cut from the crystal at rev-vdW-DF2's lattice (a = 3.149 Å), and is 6.7 Å thick, with its lowest 50% of atoms held. In rev-vdW-DF2's tests of this slab with Cl, CO and an adatom, a finer k-mesh than the energies' moved an energy of adsorption by up to 0.03 eV (1.5%), a wider cell (where the site was the same) by 0.02 eV (0.8%), and more held layers by 0.02 eV (0.9%), where the percentages are of those energies' mean size. ", "method": "Plane-wave PAW DFT in our DFT code. rev-vdW-DF2 made the structures and vibrations, from starts that learned potentials proposed, and r²SCAN+rVV10, optB88-vdW and RPBE are single points on those structures. optB88-vdW is close kin to rev-vdW-DF2, so their agreement shows little. RPBE has no dispersion, so it binds large fragments too weakly, to the slab and to each other. A star marks what is adsorbed. Energies are electronic, with no zero-point energy unless they say so. PET-MAD ran with D3 dispersion. The slab is Mo64, with its lowest 32 atoms held, in a cell of 1.12 nm² by 25 Å, with a dipole correction. Its k-mesh is 2×2 shifted for structures and 3×3 for energies, which are extrapolated from a Gaussian smearing of 0.2 eV. Each energy had a search for lower electronic states. rev-vdW-DF2's also tested for a magnet, and the other methods have spin only where it found one. In a bond or a structure the slab's atoms are marked (s) and the layer's (l), and z is from the slab's highest atom under the layer alone. Atoms count as bonded within 1.22 times the sum of their covalent radii plus 0.1 Å, and hollows of different stacking aren't told apart. Wavenumbers are with the slab held still, so by the reduced mass the stretch of a bond to one of its atoms is too low, by up to about half where that atom is much the lighter. The layer is held still too, so the stretch of a heavy atom's bond to one of its light atoms can be several times too low. The layer's copies are spectators, and whatever the equation names is added to them. Every structure has that same count, which stay whole on the slab but are arranged anew, and its energy is taken against the layer alone, as its own search arranged it, which needn't be the lowest way. What is added can squeeze the spectators into the rest of a small cell, which can cost more than on a wide face at this coverage. Only a metal atom that is added, bare or in a complex, may bond to spectators, and not if one of its ligands is their like. Any other bond to one counts as another species, and so as another step. Whether such a layer would form, or last at a process's temperature, isn't tested here. Each reactant and product is at its lowest found, in a cell of its own with the whole layer.", "the_layer_alone_in_rev-vdW-DF2": {"copies_by_their_bonds": {"C to 2 Mo (×4); H to 1 Mo": 1, "C to 1 Mo; C to 2 Mo (×2); C to 3 Mo; H to 1 Mo (×2)": 1}}, "search": "The learned potential PET-MAD began 18 scans and 40 guesses with the bonds half made, tried tops in 64 further arrangements of the spectators, and refined the lowest. DFT tried 3 of its lowest paths, and a lower one may exist. Moves between sites, of the spectators too, are taken to be faster than the step.", "known_errors": ["Against 15 barriers of small molecules on Ru, Rh, Ir and NiAl, derived from measurements (three are those of functionals that match molecular beams, one of them RPBE), the mean absolute error was 0.41 eV (46% of the mean size) in rev-vdW-DF2, 0.50 (55%) in r²SCAN+rVV10, 0.35 (39%) in optB88-vdW and 0.16 (18%) in RPBE. On average rev-vdW-DF2 put the 7 from the gas 0.56 eV (77%) too low, the 5 splittings on the surface 0.29 eV (31%) too low and the 3 recombinations 0.28 eV (22%) too high. In rev-vdW-DF2, 29 differences between them of over 0.2 eV (0.87 on average) were 58% off, and 86% had the right sign. So rev-vdW-DF2 missed our pass mark (0.2 eV and 25%, with differences under 50% off and 85% right in sign). RPBE met it. Trends between faces are barely tested. No measured case had a halogen, a precursor or a large ligand, or was on Mo or a silicide.", "That check is of clean faces. Among spectators only two values were checked, water's binding among O on Ru and CO's barrier to burning among O on Rh (with 0.44 of a layer, against the measured 0.5), and the mean absolute error was 0.18 eV (20% of the mean size) in rev-vdW-DF2, 0.33 (37%) in r²SCAN+rVV10, 0.18 (21%) in optB88-vdW and 0.27 (30%) in RPBE. These are too few for a pass.", "A lower arrangement may exist. A fragment that is no step's reactant has seldom had such a start.", "Of 161 random states and tops on covered faces, a search twice as long from another seed found one lower by over 0.1 eV for 29 (18%), by 1.12 eV at most, and only a higher one for 25. It found one for 1 of the 2 that had none.", "In 14 random cases with no spin in the narrower cells, VASP's r²SCAN+rVV10 gave the saddles' heights over their two ends within 0.008 eV of this program's on average (1.0% of their mean size), and 0.04 eV at worst."], "outcome": "The top is a saddle that was converged on DFT's forces, with a negative curvature along its mode. DFT relaxations from its two sides gave the structures before and after it. Those could stop at 0.05 eV/Å, so either may be a shelf and no true minimum.", "top_above_the_reactants_eV": {"covered": {"rev-vdW-DF2": 0.6, "r²SCAN+rVV10": 0.63, "optB88-vdW": 0.69, "RPBE": 0.84, "range": "0.24 eV, 35% of their mean size (0.09 eV without RPBE)"}, "clean": {"rev-vdW-DF2": 0.69, "r²SCAN+rVV10": 0.69, "optB88-vdW": 0.77, "RPBE": 0.97}}, "top_above_the_free_molecule_eV": {"covered": {"rev-vdW-DF2": -0.2, "r²SCAN+rVV10": -0.32, "optB88-vdW": -0.19, "RPBE": 1.02, "range": "1.34 eV, 310% of their mean size (0.13 eV without RPBE)", "signs": "differ, but only by RPBE's"}, "clean": {"rev-vdW-DF2": -0.34, "r²SCAN+rVV10": -0.5, "optB88-vdW": -0.31, "RPBE": 0.84}}, "rise_of_the_top_from_the_clean_face_eV": {"rev-vdW-DF2": 0.14, "r²SCAN+rVV10": 0.18, "optB88-vdW": 0.12, "RPBE": 0.18, "range": "0.06 eV, 39% of their mean size (0.06 eV without RPBE)", "signs": "agree"}, "rates": {"about": "By transition-state theory, at kT/h over the highest in free energy of the top and the two sides, with no tunnelling, diffusion or count of equivalent paths. Where two fragments meet, a constant is per site, and is to be multiplied by both coverages. The adsorbate's atoms vibrate harmonically on a rigid slab, with imaginary modes and those under 50 cm⁻¹ raised to that, which understates the entropy of what is loosely bound. They leave out the layer's own vibrations and the entropy of its arrangements. The products apart have no energy here, so no rise to them is counted.", "°C": [200, 300, 400], "forward": {"rev-vdW-DF2_zero_point_change_to_the_top_eV": -0.16, "rev-vdW-DF2_prefactor_over_the_top_at_300_°C_per_s": "1.2e+12", "log10_rate_constant_per_s": {"rev-vdW-DF2": [7.3, 8.2, 8.8], "r²SCAN+rVV10": [7.0, 7.9, 8.6], "optB88-vdW": [6.4, 7.4, 8.1], "RPBE": [4.8, 6.1, 7.0], "range": [2.5, 2.1, 1.8], "range_without_RPBE": [0.9, 0.8, 0.7]}}, "from_the_gas": {"about": "Of an ideal gas that is trapped at every collision, and then either leaves or takes this step, on 15 sites a nm². It assumes a free way to where the path begins, which may be a ready hole in the layer, so the real chance may be orders of magnitude lower.", "collisions_per_site_and_s_at_10_Pa": [10000.0, 9500.0, 8700.0], "log10_chance_per_collision_if_the_way_in_is_free": {"rev-vdW-DF2": [-1.6, -2.1, -2.4], "r²SCAN+rVV10": [-0.5, -1.0, -1.5], "optB88-vdW": [-1.7, -2.2, -2.5], "RPBE": [-14.5, -12.8, -11.5], "range": [14.0, 11.8, 10.0], "range_without_RPBE": [1.2, 1.2, 1.0]}}}, "in_rev-vdW-DF2": {"apart": {"CH3CH(CH3)OH*": "O to 2 Mo", "H*": "H to 3 Mo"}, "along_the_path": {"before": {"eV_against_the_top_on_the_structures_mesh": -0.63, "parting_C7–H10_Å": 1.1, "bonded": "O to 1 Mo"}, "top": {"eV_against_the_top_on_the_structures_mesh": 0.0, "parting_C7–H10_Å": 1.48, "bonded": "C to 1 Mo; H to 1 Mo; O to 1 Mo"}, "after": {"eV_against_the_top_on_the_structures_mesh": -0.79, "parting_C7–H10_Å": 2.48, "bonded": "C to 1 Mo; H to 3 Mo; O to 1 Mo"}}, "at_the_top": {"bonds_to_the_slab_Å": {"C7–Mo(s)": [2.44], "H10–Mo(s)": [1.85], "O11–Mo(s)": [2.26]}, "own_bonds_Å": {"C1–C5": 1.52, "C5–C7": 1.51, "C5–O11": 1.47}, "bader_charge_e": -0.42, "bader_charges_e": {"C1": 0.02, "C5": 0.43, "C7": -0.22, "O11": -1.09}, "work_function_eV": {"the_layer_alone": 3.86, "with_it": 3.36}, "wavenumbers_cm-1": "1081i 58 105 135 178 198 223 248 408 446 462 498 572 755 800 897 944 1009 1038 1108 1140 1220 1296 1330 1357 1368 1437 1440 1574 2880 2903 2936 2964 3003 3019 3432", "to_the_nearest_spectators_Å": ["H8–H(l) 2.23", "H9–H(l) 2.30"], "structure_Å": "C1 0.00 0.00 4.41; H2 -0.17 1.07 4.64; H3 1.01 -0.28 4.75; H4 -0.73 -0.58 4.99; C5 -0.17 -0.27 2.93; H6 0.04 -1.34 2.71; C7 -1.53 0.09 2.38; H8 -2.30 -0.41 2.98; H9 -1.72 1.18 2.46; H10 -1.79 -0.89 1.30; O11 0.90 0.43 2.20; H12 0.85 1.39 2.38; Mo(s) -1.76 0.40 -0.03; Mo(s) 0.95 0.44 -0.05; H(l) -4.24 0.69 2.84; H(l) -2.83 3.12 1.92"}}, "notes": ["In RPBE the reactant lies above the free molecule at this structure, so barriers and rates from that state mean little there."], "doubts": ["The barrier to getting through the layer from the gas has no estimate here, and may be what limits this step."], "run_times": ["a search for a fragment's layers with the learned potential PET-MAD (114 atoms): 840 s on 16 vCPUs (AMD EPYC).", "anneals by molecular dynamics, and relaxations with a learned potential, and not DFT (84 atoms): 120 s on one shared H100.", "relaxations with a learned potential, and not DFT (84 atoms): 2 s on one shared H100.", "rev-vdW-DF2 relaxation of a slab in our DFT code, 4 runs (84 atoms): 75 to 103 s each on 16 vCPUs (AMD EPYC).", "rev-vdW-DF2 single point on a slab in our DFT code, with a search for lower electronic states, 3 runs (84 to 96 atoms): 36 to 306 s each on 16 vCPUs (AMD EPYC).", "a search for a fragment's poses with the learned potential PET-MAD (76 atoms): 435 s on 16 vCPUs (AMD EPYC).", "a search for a step's saddles with the learned potential PET-MAD, 2 runs (76 to 96 atoms): 461 to 1,281 s each on 16 vCPUs (AMD EPYC).", "a search for a fragment's poses among spectators with the learned potential PET-MAD (96 atoms): 666 s on 16 vCPUs (Intel Xeon).", "rev-vdW-DF2 search for a saddle and its ends in our DFT code, with the learned potential PET-MAD choosing the steps (96 atoms): 2,707 s on 16 vCPUs (Intel Xeon).", "r²SCAN+rVV10 single point on a slab in our DFT code, with a search for lower electronic states, 2 runs (84 to 96 atoms): 217 to 270 s each on 16 vCPUs (AMD EPYC).", "optB88-vdW single point on a slab in our DFT code, with a search for lower electronic states, 2 runs (84 to 96 atoms): 94 to 302 s each on 16 vCPUs (AMD EPYC, Intel Xeon).", "RPBE single point on a slab in our DFT code, with a search for lower electronic states, 2 runs (84 to 96 atoms): 46 s each on 16 vCPUs (AMD EPYC).", "rev-vdW-DF2 force constants of an adsorbate by finite differences in our DFT code, 2 runs (96 atoms): 590 to 755 s each on 16 vCPUs (AMD EPYC)."]}